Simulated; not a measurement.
{"formula": "SnWO4", "space_group": "P2_1/c", "property": "Seebeck coefficient against doping and temperature", "of": {"carriers": "holes"}, "method": {"name": "Boltzmann equation at a constant relaxation time, on HSE06's bands with spin–orbit coupling, as our own script fitted them to its levels and r²SCAN's", "program": "The DFT code and BoltzTraP2 26.3.1", "known_error": "In our only tests with gaps over 1 eV in r²SCAN, on three oxides and TiCoSb, whose gaps reach 2.2 eV, it fell short of all 14 measured coefficients, typically by a third. Our checks add no k-points between the lines that a note describes, so a value can occasionally be off by several times what they show, above all where many bands cross near an edge, as in a supercell."}, "notes": ["Each mass is that of one parabolic band with as many holes and the same conductivity or Seebeck coefficient.", "The values without an axis are for grains of all orientations side by side. In so low a symmetry the axes are the conductivity's principal ones, which are found anew at each doping and temperature.", "While one sign of carrier conducts, the coefficient depends on how the relaxation time changes with energy, and not on its length. The second set of values has scattering in proportion to the density of states, which in doped crystals missed measurements by more, nearly always falling short, and sometimes had the wrong sign.", "The highest power factor is sought among the dopings of 10¹⁷ to 10²¹ per cm³ that give the coefficient the carriers' own sign, and leave the Fermi level within 0.5 eV of the gap.", "Doping only moves the Fermi level in the static crystal's bands, which is crude at 10²¹ per cm³. Phonon drag and polarons are left out, and whether the crystal can be so doped or so heated isn't calculated.", "The remaining notes are on the crystal's structure and ground state.", "The gap in r²SCAN is typically 20 to 30% too narrow, by our tests."], "values": {"net_doping_per_cm3": [1e+18, 1e+19, 1e+20, 1e+21], "seebeck_coefficient_microvolt_per_K": {"300 K": [662, 464, 266, 83], "600 K": [724, 526, 328, 134], "900 K": [756, 558, 359, 161]}, "seebeck_coefficient_with_scattering_by_density_of_states_microvolt_per_K": {"300 K": [638, 440, 243, 72], "600 K": [710, 512, 314, 127], "900 K": [744, 546, 348, 152]}, "seebeck_coefficient_by_axis_microvolt_per_K": {"best conducting": {"300 K": [657, 459, 262, 86], "600 K": [726, 527, 330, 141], "900 K": [761, 562, 364, 167]}, "second": {"300 K": [670, 471, 272, null], "600 K": [711, 512, 312, 100], "900 K": [731, 533, 334, 130]}, "third": {"300 K": [null, null, null, null], "600 K": [null, null, null, null], "900 K": [null, null, null, null]}}, "conductivity_over_relaxation_time_1e18_per_ohm_m_s": {"300 K": [0.015, 0.15, 1.5, 13], "600 K": [0.013, 0.13, 1.3, 12], "900 K": [0.011, 0.11, 1.1, 10]}, "conductivity_over_relaxation_time_by_axis_1e18_per_ohm_m_s": {"best conducting": {"300 K": [0.03, 0.3, 3.0, 26], "600 K": [0.026, 0.26, 2.5, 24], "900 K": [0.023, 0.23, 2.3, 21]}, "second": {"300 K": [0.011, 0.11, 1.1, null], "600 K": [0.0096, 0.095, 0.94, 7.5], "900 K": [0.0076, 0.076, 0.74, 6.0]}, "third": {"300 K": [null, null, null, null], "600 K": [null, null, null, null], "900 K": [null, null, null, null]}}, "fermi_level_below_the_valence_band_top_eV": {"300 K": [-0.14, -0.08, -0.02, 0.08], "600 K": [-0.33, -0.21, -0.09, 0.06], "900 K": [-0.54, -0.36, -0.18, 0.03]}, "conductivity_mass_in_electron_masses": {"300 K": [1.9, 1.9, 1.9, 2.2], "600 K": [2.1, 2.2, 2.2, 2.4], "900 K": [2.5, 2.5, 2.5, 2.7]}, "seebeck_mass_in_electron_masses": {"300 K": [3.7, 3.7, 3.6, 2.9], "600 K": [3.0, 3.0, 3.0, 2.6], "900 K": [2.6, 2.5, 2.5, 2.3]}, "highest_power_factor_over_relaxation_time_1e10_W_per_m_K2_s": {"300 K": 13, "600 K": 23, "900 K": 28}, "doping_at_that_power_factor_per_cm3": {"300 K": 3e+20, "600 K": 6e+20, "900 K": 8e+20}, "seebeck_coefficient_at_that_power_factor_microvolt_per_K": {"300 K": 170, "600 K": 178, "900 K": 184}, "gap_of_these_bands_eV": 3.1}, "structure": {"cell": {"a": 5.467, "b": 4.932, "c": 13.456, "beta": 104.78}, "sites": [["Sn", "4e", 0.1793, 0.2396, 0.1568], ["W", "4e", 0.3775, 0.2427, 0.9253], ["O", "4e", 0.0769, 0.1072, 0.371], ["O", "4e", 0.2753, 0.5471, 0.4927], ["O", "4e", 0.4032, 0.0558, 0.5701], ["O", "4e", 0.4225, 0.0958, 0.8082]], "relaxed_in": "r²SCAN", "starting_structure": "a guess, made by putting other elements into another crystal's structure, and relaxing or resizing it with learned potentials"}, "ground_state": {"method": "r²SCAN", "program": "dft", "energy_above_hull_meV_per_atom": 26, "magnetic_order": "none"}, "notes_on_the_results": {"notes": ["The bands are r²SCAN's, corrected by a fit to HSE06's own levels at 36 k-points. Near the edges the fit misses a point that is left out of it by about 2 meV, on average.", "The bands have a gap of 3.10 eV, against a gap of 2.42 eV in r²SCAN with spin–orbit coupling.", "The sums count the calculated bands' states within 1.2 eV of the band edges, with BoltzTraP2's limit on the Fermi function's argument (fd._FD_XMAX) set to 60. For the second set, our script finds the mean squared velocity at each energy in bins of 0.005 meV, on up to eight randomly shifted k-meshes.", "BoltzTraP2 interpolated the bands from 2,245 k-points that symmetry leaves distinct, and misses further points near the edges by about 1 meV. The crystal's lattice planes lie up to 13.0 Å apart, so each k-point near a band edge was put on a line of 16 across the zone, at right angles to those planes. As a check, the sums were repeated with lines of half as many, and with a Fourier series that is smoother from one line to the next, each time with other random shifts. That changes the given tables of Seebeck coefficients and conductivities by 5% or less, with a coefficient's size taken as at least 86 μV/K and at most 500. Any that it changes by over 5%, or doesn't give, is null, as is an axis's coefficient wherever its conductivity is. So is any mass or power factor that rests on one, or itself changes by over 10%, or whose best doping isn't settled.", "The remaining notes are on the crystal's structure and ground state.", "Another structure of this formula, a measured one (COD 9007595) in space group Pnna, lies 24 meV per atom below the crystal."]}, "run_times": {"this_property": ["r²SCAN+SOC single point with band energies, 8 runs (24 atoms, 32 k-points): from 16 s (bands at 6 k-points) to 44 s (bands at 49 k-points) on 16 vCPUs, summing to 4.3 min.", "Gaussian-process model of a hybrid's correction to the bands, 3 runs: 2 to 3 s each on 4 vCPUs (Intel Xeon), summing to 7 s.", "HSE06+SOC single point with band energies, 4 runs (24 atoms, 12 k-points, light settings): from 62 s (bands at 9 k-points) to 82 s (bands at 6 k-points) on 32 vCPUs (AMD EPYC), summing to 5.0 min.", "r²SCAN+SOC single point with band energies, 28 runs (24 atoms, 32 k-points): from 50 s (bands at 71 k-points) to 7.4 min (bands at 72 k-points) on 16 vCPUs (Intel Xeon), summing to 57 min.", "BoltzTraP2, band interpolation and Boltzmann transport, 3 runs (24 atoms, 13 bands): from 28 s (1,129 irreducible k-points) to 63 s (2,245 irreducible k-points) on 4 vCPUs (Intel Xeon), summing to 2.4 min.", "Together these used 19 vCPU-hours."]}}